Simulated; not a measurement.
{"formula": "CsUSeS", "space_group": "R3m", "property": "electric field gradients and quadrupole couplings", "method": {"name": "r²SCAN+rVV10", "program": "dft", "known_error": "In our tests on 74 crystals, none a known magnet or with a U, 83 quadrupole couplings lay typically 10% from the measured ones, but small ones can be far off, and in four salts with nearly degenerate d orbitals Fe's Mössbauer splittings were mostly 1.6 to 3 times too large."}, "notes": ["The gradients are for atoms at rest. Vzz is the tensor's principal value of largest size. A coupling is the size of eQVzz/h, for the isotope's tabulated quadrupole moment Q (Stone, IAEA, INDC(NDS)-0833, 2021).", "Spin–orbit coupling is left out, which can move the gradients at and beside U. In our tests it moved some heavy elements' by next to nothing, and Bi's in Bi₂Se₃ by over half.", "The gradients are those of the magnetic state, whose order, uneven filling of the orbitals or slight distortion can give a site a gradient or an asymmetry that the structure's symmetry forbids. Where it makes a site's atoms differ, the largest is given. An NQR line leaves out the hyperfine field of that order, which would split it.", "The remaining notes are on the crystal's structure and ground state.", "A partly filled 5f shell has several states in r²SCAN, and a calculation can end in one that is up to 0.1 eV per atom above the lowest, with another gap and another ranking of the magnetic orders.", "The ground state's moments on uranium are the spins alone, without the orbital moments that spin–orbit coupling brings. The real moments on uranium, and their order, may be quite different, or they may vanish.", "r²SCAN puts the filled 5f levels of uranium too high and the empty ones too low, which can close a gap, and then makes its magnetic order unreliable.", "r²SCAN+rVV10 can give a metal moments that are too large, or that the real one lacks, and can choose the wrong order."], "caution": "Some of these results are doubtful; see the notes after them.", "structure": {"cell": {"a": 4.194, "c": 25.001}, "sites": [["Cs", "3a", 0, 0, 0], ["U", "3a", 0, 0, 0.1737], ["Se", "3a", 0, 0, 0.773], ["S", "3a", 0, 0, 0.5669]], "relaxed_in": "r²SCAN+rVV10", "starting_structure": "a calculated one from the Alexandria database"}, "values": {"sites": {"Cs": {"Vzz_1e21_V_per_m2": -15.9, "asymmetry": 0.0, "isotope": "133Cs", "quadrupole_coupling_size_MHz": 1.32, "highest_NQR_line_MHz": 0.283}, "U": {"Vzz_1e21_V_per_m2": null}, "Se": {"Vzz_1e21_V_per_m2": 0.82, "asymmetry": 0.0}, "S": {"Vzz_1e21_V_per_m2": -0.25, "asymmetry": 0.0, "Vzz_axis": "along c", "isotope": "33S", "quadrupole_coupling_size_MHz": 0.412, "highest_NQR_line_MHz": 0.206}}}, "ground_state": {"method": "r²SCAN+rVV10", "program": "dft", "energy_above_hull_meV_per_atom": 21, "magnetic_order": "ferromagnetic", "kind_of_order_is_decided_in_this_method": false}, "notes_on_the_results": {"notes": ["In 10²¹ V/m², Vzz comes out as +5.32 (asymmetry 0.00) at U. That isn't given as a value, since the f shell may be partly filled, and this calculation can't be relied on for which of its orbitals are filled.", "By Löwdin's projections, S's p orbital along the axis of Vzz holds 1.55 electrons, and the two across it 1.55 each on average. These counts move charge from anions to cations, so they compare only between sites with like neighbours, and to about 0.03 electron. In our tests an imbalance of under 0.2 electron followed the gradient poorly.", "At Cs and Se, a coarser mesh of k-points may change the gradient by up to a quarter, or by 0.04 × 10²¹ V/m² where it is small.", "The remaining notes are on the crystal's structure and ground state.", "The magnetic order is undecided, since the lowest states are too close to rank with confidence.", "The ground state's bands, in r²SCAN+rVV10, touch or overlap only slightly, and that functional can close a real gap.", "Spin–orbit coupling takes the ground state's density of states at the Fermi level from 0.11 to 0.14 per eV per atom."]}, "run_times": {"this_property": ["r²SCAN+rVV10 single point with electric field gradients, 2 runs (4 atoms, spin-polarised): 1.7 min (3,200 k-points) and 4.0 min (10,584 k-points) on 16 vCPUs (Intel Xeon).", "r²SCAN+rVV10 single point (4 atoms, 2,048 k-points, spin-polarised): 1.9 min on 16 vCPUs (Intel Xeon).", "Together these used 2.0 vCPU-hours."]}}